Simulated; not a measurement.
{"material": "amorphous SiO₂/largely crystalline HfO₂ with an oxide layer of 50% Ba and 50% Nd", "family": "dipole layers between amorphous silica and largely crystalline hafnia", "design": {"dopant": "Ba", "codopant": "Nd", "share": 50}, "added_cations_1e14_per_cm2": {"Ba": 3.63, "Nd": 3.63}, "method": "Learned potentials made this structure. NEP89 quenched the two films, and PET-MAD relaxed them, and then, with every mass set to 25 u, melted the middle of the stack at 5000 K, held it at 3200 K for 4.5 ps, cooled it to 1400 K in 9 ps and then to 100 K, and relaxed it. r²SCAN in our DFT code at 500 eV (PAW, Γ point, dipole correction) then relaxed it for up to 12 steps, towards 0.12 eV/Å. Atoms tagged 0 stayed where the potentials put them, and those tagged 2 moved as one body. The undoped stacks' and crystalline oxides' values were calculated beforehand in our DFT code, with the same PAW files. A threshold shift is the vacuum step of a blank, which is the same stack with a layer of HfO₂, less this stack's. The learned potential is poor for open 4f shells, so it melted La in place of Nd, and only the DFT relaxation tells the two apart. There Nd is trivalent, with its 4f electrons held in the core, so their levels are left out of the gap.", "check_against_measurements": "This method missed its check: for six elements, differences between mean shifts were 0.32 V off, where 0.25 was allowed and predicting no change gives 0.44. That supports a large change's direction, and not its size. The other quantities are unchecked. No measured shift was compared for Ba. No measured shift was compared for Nd.", "limits": "There is no silicon channel, gate metal or fixed charge, and the layer was put at the interface by hand. The potentials have no explicit long-range electrostatics. PET-MAD's energies favour large dipoles more than r²SCAN's do, so it probably exaggerates differences between layers. The slab's free faces can set its gap. The melt's height is fixed by an assumed volume for each oxide, which the added thickness mostly repeats.", "note": "This is one small glass. Its step scatters from glass to glass by 0.6 to 1.2 V, depending on the layer, so only the mean of many is a prediction. A state's shares are as our DFT code divides it among the atoms, and another division would give other shares.", "caution": "Some of these results are doubtful; see the notes after them.", "zero_of_the_shifts": "The blank only adds HfO₂ to HfO₂, which should shift nothing, yet its vacuum step lies 0.26 ± 0.05 V from that of the stack with no layer, for an unknown cause. So the zero of these shifts is unsure by about that much, and those from the blank were mostly more negative than the measured ones.", "threshold_shift_of_all_cells_V": {"mean": -1.04, "standard_error": 0.076, "cells": 128, "mean_from_the_stack_with_no_layer": -0.775}, "r2SCAN": {"vacuum_step_hafnia_less_silica_eV": -1.105, "slab_gap_eV": 3.97, "highest_filled_state_shares": {"O": 0.93, "Si": 0.05, "Hf": 0.0, "Ba": 0.02, "Nd": 0.0}, "lowest_empty_state_shares": {"O": 0.51, "Si": 0.01, "Hf": 0.29, "Ba": 0.09, "Nd": 0.1}, "threshold_shift_V": 0.078, "largest_force_left_eV_per_angstrom": 0.143, "dopants": {"Ba": {"effective_coordination_number": 5.28, "oxygen_bond_angstrom": 2.691, "share_of_its_oxygens_on_Si": 0.84, "share_of_its_oxygens_on_Hf": 0.37}, "Nd": {"effective_coordination_number": 6.13, "oxygen_bond_angstrom": 2.452, "share_of_its_oxygens_on_Si": 0.27, "share_of_its_oxygens_on_Hf": 0.85}}, "Si_O_Si_bridges": 41, "oxygens_on_one_Si": 14, "O_O_bonds": 0}, "structure_from_the_learned_potentials": {"cell_angstrom": [10.5, 10.5, 30.0], "elements": "O Si O Si O O O O O O Si O Si O O O O Si O Si O O O Si O O Si O O O O Si Si Si O O Si O Si O O O O O O O Si Si Si O Si O Si Si O Si O O O O Si O Si Si O O O O O O Si O O Hf O O O O O O O Hf O O Hf O O Hf Hf Hf Hf O O O O O Hf O O O O O Hf O Hf Hf Hf O Hf O Hf Hf O O O Hf O Hf Hf O O O O Hf O O O O O O Hf O O Hf O O Hf O O Hf Hf O O O Ba Nd O O O Ba Nd O O Ba Ba O Nd O O O Nd O", "tags": "100011000101101101011011100110011111000111001110001001111000010000000100112112122211122211122211212112212121122112112112212212222112221121122211111111111111111111", "positions_angstrom": [[1.071, 3.506, 10.249], [8.499, 0.38, 6.699], [6.005, 5.307, 8.292], [9.253, 5.872, 7.234], [6.994, 1.26, 12.793], [7.045, 3.862, 10.164], [2.183, 1.842, 8.48], [8.112, 10.235, 8.143], [0.698, 2.908, 6.56], [6.351, 9.037, 9.721], [9.8, 2.844, 7.407], [1.766, 5.869, 11.377], [1.008, 1.955, 9.646], [5.594, 0.103, 7.673], [2.776, 3.715, 12.255], [8.77, 2.292, 11.164], [1.512, 9.627, 8.149], [7.161, 8.765, 11.129], [10.091, 1.973, 8.743], [9.221, 6.701, 10.102], [4.582, 4.183, 10.31], [7.318, 10.379, 5.687], [6.702, 1.062, 9.981], [4.292, 3.405, 11.76], [8.25, 10.024, 11.329], [7.854, 5.862, 6.402], [1.434, 7.113, 6.385], [5.236, 7.166, 15.805], [2.62, 8.168, 10.136], [1.994, 0.681, 6.12], [9.397, 4.352, 7.773], [9.15, 8.684, 15.752], [1.503, 7.455, 11.166], [9.538, 3.872, 13.748], [1.668, 8.254, 12.529], [7.991, 7.351, 10.959], [5.011, 2.874, 6.484], [5.503, 6.865, 6.184], [4.252, 7.87, 6.192], [6.12, 8.596, 12.308], [7.108, 6.239, 17.55], [1.182, 0.887, 10.801], [9.069, 6.907, 8.498], [4.816, 9.271, 5.476], [0.019, 7.554, 10.534], [5.054, 4.134, 13.108], [8.356, 3.888, 11.092], [2.5, 8.381, 8.54], [2.096, 2.129, 6.876], [8.59, 2.023, 6.677], [4.855, 3.763, 14.712], [5.71, 4.23, 5.903], [5.738, 3.947, 9.168], [1.434, 4.285, 11.599], [9.286, 5.117, 10.514], [7.634, 1.084, 11.337], [0.339, 4.114, 12.793], [1.685, 7.072, 8.005], [0.053, 6.23, 6.266], [9.991, 10.393, 6.393], [1.025, 9.971, 6.619], [8.258, 4.308, 12.709], [6.66, 10.376, 8.855], [6.28, 5.552, 6.691], [3.852, 8.416, 7.659], [5.303, 1.534, 5.602], [3.381, 3.003, 6.45], [5.571, 2.79, 8.029], [1.128, 8.597, 5.79], [9.334, 2.356, 14.239], [5.718, 0.02, 6.05], [2.946, 6.941, 5.699], [10.092, 5.68, 18.267], [10.168, 1.166, 20.465], [6.419, 9.226, 22.704], [4.326, 4.895, 20.859], [4.702, 2.174, 15.019], [6.416, 3.98, 22.705], [2.645, 4.324, 18.894], [8.169, 3.653, 24.516], [8.169, 8.905, 24.517], [4.667, 5.094, 22.999], [8.388, 9.944, 15.09], [1.201, 10.26, 20.882], [7.568, 3.074, 18.831], [9.918, 9.228, 22.7], [1.175, 1.211, 24.464], [8.167, 10.342, 22.991], [2.887, 6.14, 19.94], [3.16, 3.144, 20.478], [3.372, 0.67, 15.677], [9.921, 1.253, 22.51], [4.669, 1.211, 24.463], [2.915, 3.981, 22.706], [4.184, 7.594, 20.552], [9.112, 8.742, 17.398], [4.669, 10.341, 22.992], [0.267, 8.741, 15.474], [1.166, 3.651, 24.524], [4.383, 2.108, 19.446], [1.6, 7.729, 19.624], [6.418, 6.504, 22.514], [2.917, 7.757, 24.095], [9.341, 2.86, 19.728], [2.917, 2.504, 24.091], [8.789, 5.63, 16.742], [9.918, 2.507, 24.092], [5.977, 4.254, 18.587], [5.313, 5.372, 16.996], [1.164, 8.904, 24.518], [1.168, 5.092, 22.998], [9.882, 6.308, 20.273], [8.641, 7.868, 19.936], [2.92, 1.258, 22.503], [5.097, 0.019, 16.796], [2.926, 9.14, 20.511], [4.664, 3.651, 24.519], [4.657, 8.488, 17.134], [8.205, 9.624, 19.007], [9.921, 3.976, 22.705], [8.161, 1.214, 24.461], [9.673, 4.861, 15.027], [1.174, 6.464, 24.467], [1.167, 10.344, 22.99], [8.26, 5.273, 20.72], [2.922, 6.507, 22.511], [2.916, 9.232, 22.709], [9.918, 6.503, 22.514], [8.17, 6.463, 24.469], [1.154, 5.308, 20.85], [5.149, 0.378, 18.998], [6.416, 1.254, 22.505], [4.669, 8.901, 24.517], [6.419, 7.755, 24.096], [4.149, 6.654, 18.158], [7.054, 1.141, 18.601], [9.918, 7.76, 24.093], [3.01, 9.019, 16.145], [6.234, 8.978, 18.708], [6.416, 2.506, 24.089], [8.17, 5.093, 22.996], [4.668, 6.461, 24.473], [1.868, 1.241, 16.834], [4.608, 10.279, 20.858], [0.234, 0.185, 13.054], [6.356, 6.677, 20.049], [4.593, 1.896, 11.614], [8.575, 7.214, 15.367], [8.507, 3.592, 17.212], [2.138, 6.996, 14.632], [1.063, 9.525, 17.616], [1.394, 2.304, 20.008], [6.275, 4.262, 15.422], [3.824, 10.166, 11.725], [6.72, 6.502, 13.596], [2.674, 0.294, 13.968], [7.289, 1.458, 14.955], [9.926, 0.351, 18.64], [8.445, 0.022, 20.799], [3.418, 9.7, 18.64], [0.728, 3.238, 18.043], [3.812, 4.67, 15.585]]}, "structure_after_r2SCAN": {"cell_angstrom": [10.5, 10.5, 30.0], "elements": "O Si O Si O O O O O O Si O Si O O O O Si O Si O O O Si O O Si O O O O Si Si Si O O Si O Si O O O O O O O Si Si Si O Si O Si Si O Si O O O O Si O Si Si O O O O O O Si O O Hf O O O O O O O Hf O O Hf O O Hf Hf Hf Hf O O O O O Hf O O O O O Hf O Hf Hf Hf O Hf O Hf Hf O O O Hf O Hf Hf O O O O Hf O O O O O O Hf O O Hf O O Hf O O Hf Hf O O O Ba Nd O O O Ba Nd O O Ba Ba O Nd O O O Nd O", "tags": "100011000101101101011011100110011111000111001110001001111000010000000100112112122211122211122211212112212121122112112112212212222112221121122211111111111111111111", "positions_angstrom": [[1.046, 3.543, 10.168], [8.499, 0.38, 6.699], [6.005, 5.307, 8.292], [9.253, 5.872, 7.234], [6.939, 1.293, 12.796], [6.971, 3.889, 10.252], [2.183, 1.842, 8.48], [8.112, 10.235, 8.143], [0.698, 2.908, 6.56], [6.36, 9.024, 9.684], [9.8, 2.844, 7.407], [1.738, 5.823, 11.486], [1.003, 1.97, 9.623], [5.594, 0.103, 7.673], [2.75, 3.57, 12.15], [8.742, 2.294, 11.168], [1.512, 9.627, 8.149], [7.151, 8.793, 11.105], [10.091, 1.973, 8.743], [9.21, 6.695, 10.099], [4.471, 4.209, 10.158], [7.318, 10.379, 5.687], [6.726, 1.066, 9.96], [4.236, 3.328, 11.538], [8.223, 10.044, 11.341], [7.854, 5.862, 6.402], [1.434, 7.113, 6.385], [5.072, 7.136, 15.32], [2.632, 8.091, 10.121], [1.994, 0.681, 6.12], [9.397, 4.352, 7.773], [9.014, 8.632, 15.41], [1.513, 7.413, 11.167], [9.546, 3.858, 13.756], [1.708, 8.244, 12.498], [7.988, 7.381, 10.939], [5.011, 2.874, 6.484], [5.503, 6.865, 6.184], [4.252, 7.87, 6.192], [6.066, 8.639, 12.24], [6.932, 6.351, 17.09], [1.173, 0.904, 10.768], [9.069, 6.907, 8.498], [4.816, 9.271, 5.476], [0.035, 7.5, 10.53], [5.059, 4.057, 12.806], [8.332, 3.884, 11.12], [2.5, 8.381, 8.54], [2.096, 2.129, 6.876], [8.59, 2.023, 6.677], [4.775, 3.698, 14.383], [5.71, 4.23, 5.903], [5.738, 3.947, 9.168], [1.413, 4.215, 11.571], [9.237, 5.113, 10.51], [7.584, 1.101, 11.356], [0.325, 3.919, 12.738], [1.685, 7.072, 8.005], [0.053, 6.23, 6.266], [9.991, 10.393, 6.393], [1.025, 9.971, 6.619], [8.279, 4.314, 12.729], [6.66, 10.376, 8.855], [6.28, 5.552, 6.691], [3.852, 8.416, 7.659], [5.303, 1.534, 5.602], [3.381, 3.003, 6.45], [5.571, 2.79, 8.029], [1.128, 8.597, 5.79], [9.257, 2.409, 14.372], [5.718, 0.02, 6.05], [2.946, 6.941, 5.699], [10.082, 5.635, 17.86], [9.998, 1.03, 19.842], [6.229, 9.119, 22.106], [4.116, 4.861, 20.272], [4.624, 2.135, 14.736], [6.226, 3.873, 22.108], [2.388, 4.343, 18.271], [7.979, 3.546, 23.919], [7.979, 8.798, 23.919], [4.477, 4.987, 22.401], [8.126, 9.96, 15.259], [1.019, 10.16, 20.278], [7.436, 3.318, 18.506], [9.727, 9.121, 22.103], [0.985, 1.104, 23.866], [7.977, 10.236, 22.393], [2.694, 6.138, 19.383], [2.91, 3.126, 19.794], [3.216, 0.704, 15.356], [9.731, 1.146, 21.912], [4.479, 1.104, 23.866], [2.725, 3.874, 22.108], [4.01, 7.578, 20.043], [9.138, 8.164, 17.018], [4.479, 10.234, 22.394], [0.09, 8.862, 15.057], [0.976, 3.544, 23.926], [4.124, 2.099, 18.751], [1.516, 7.762, 18.959], [6.228, 6.397, 21.916], [2.727, 7.65, 23.498], [9.27, 2.739, 19.12], [2.727, 2.398, 23.493], [8.715, 5.885, 16.406], [9.728, 2.4, 23.494], [5.787, 4.452, 18.236], [5.17, 5.402, 16.549], [0.973, 8.798, 23.92], [0.978, 4.985, 22.401], [9.669, 6.116, 19.769], [8.395, 7.658, 19.525], [2.73, 1.151, 21.906], [5.061, 0.029, 16.308], [2.819, 9.157, 19.914], [4.474, 3.544, 23.922], [4.557, 8.514, 16.625], [8.111, 9.328, 18.504], [9.731, 3.87, 22.107], [7.971, 1.108, 23.863], [9.886, 4.943, 14.929], [0.984, 6.357, 23.87], [0.976, 10.237, 22.393], [8.027, 4.996, 20.06], [2.732, 6.4, 21.914], [2.726, 9.125, 22.111], [9.727, 6.396, 21.916], [7.98, 6.356, 23.872], [0.984, 5.248, 20.294], [5.103, 0.45, 18.463], [6.226, 1.147, 21.907], [4.479, 8.794, 23.919], [6.229, 7.648, 23.498], [3.999, 6.692, 17.665], [6.834, 1.45, 18.048], [9.728, 7.653, 23.495], [2.901, 9.045, 15.644], [6.125, 8.967, 18.202], [6.226, 2.399, 23.491], [7.98, 4.986, 22.399], [4.478, 6.354, 23.876], [1.623, 1.245, 16.408], [4.482, 10.282, 20.284], [0.125, 0.279, 12.972], [6.082, 6.592, 19.5], [4.58, 1.846, 11.284], [8.458, 7.238, 14.781], [8.337, 3.852, 16.88], [1.904, 6.754, 14.467], [0.994, 9.49, 17.147], [1.219, 2.174, 19.374], [6.171, 4.176, 15.131], [3.771, 10.143, 11.613], [6.517, 6.392, 13.225], [2.55, 0.495, 13.635], [7.124, 1.504, 15.011], [9.702, 0.103, 18.06], [8.235, -0.12, 20.196], [3.314, 9.749, 18.066], [0.424, 3.217, 17.446], [3.697, 4.643, 15.156]]}, "notes_on_the_results": {"known_limit": "Where our DFT code holds a lanthanide's 4f shell in the core, it uses pslibrary's PAW files with an added f projector. That projector was set by agreement with VASP, so a repeat in VASP isn't wholly independent. "}, "run_times": ["melt and quench of 2 cells with the learned potential PET-MAD, 64 runs (162 atoms): 2,136 to 4,537 s each on 4 vCPUs (AMD EPYC, Intel Xeon).", "r²SCAN relaxation in our DFT code, 128 runs (162 atoms): 134 to 1,223 s each on 16 vCPUs (AMD EPYC, Intel Xeon).", "HSE06 single point in our DFT code, 4 runs (162 atoms): 414 to 756 s each on 16 vCPUs (AMD EPYC, Intel Xeon)."]}